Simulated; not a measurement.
{"formula": "YS", "space_group": "Fm-3m", "property": "the elastic constants, and the bulk, shear and Young's moduli", "method": {"name": "small strains, starting from the crystal as relaxed in r²SCAN", "program": "VASP 6.6.1", "run_in": "r²SCAN", "as_run": ["VASP strained the relaxed crystal, in r²SCAN."], "in_general": "The cell is strained slightly along each independent direction, its atoms are relaxed, and the elastic constants are read from the stresses, in the ground state's own method and magnetic order. The moduli are Hill's means for a dense polycrystal at 0 K. They say how a perfect crystal gives at first, and nothing of when it yields or breaks. Our DFT code, VASP or ABINIT gives the forces and stresses, and our own scripts fit the constants to them. Outside our DFT code they also relax the atoms, and they correct VASP's stress for its cutoff."}, "notes": ["VASP strained the relaxed crystal, in r²SCAN."], "caution": "Some of these results are doubtful; see the notes after them.", "structure": {"cell": {"a": 5.527}, "sites": [["Y", "4a", 0, 0, 0], ["S", "4b", 0.5, 0.5, 0.5]], "relaxed_in": "r²SCAN", "starting_structure": "a measured one from the Crystallography Open Database"}, "values": {"bulk_modulus_in_GPa": 100, "shear_modulus_in_GPa": 48, "Young's_modulus_in_GPa": 124}, "notes_on_the_results": {"notes": ["Elastic constants in GPa (atoms relaxed under strains of about 2%): C₁₁ = 242, C₁₂ = 29.3, C₄₄ = 26.4.", "A polycrystal, by Hill's mean: bulk modulus 100 GPa, shear modulus 48.0 GPa, Young's modulus 124 GPa, Poisson's ratio 0.29. The crystal is so anisotropic that the mean is only a rough guide, since Reuss's and Voigt's bounds put the shear modulus between 37.7 and 58.3 GPa."]}, "run_times": {"this_calculation": ["The learned potential PET-OMat, finite-difference Hessian to precondition DFT's relaxation, 2 runs (2 atoms): 1 s each on 4 vCPUs (AMD EPYC).", "VASP, r²SCAN relaxation in a fixed cell for the elastic constants, 2 runs (2 atoms, 21×21×21 k-mesh, 1 step): 2.2 to 3.5 min each on 16 vCPUs (AMD EPYC).", "Together these used 92 vCPU-minutes."]}}